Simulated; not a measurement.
{"formula": "La2ScRhO6", "space_group": "P2_1/c", "property": "quasiparticle band gap", "method": {"name": "G₀W₀ from r²SCAN, without phonons or spin–orbit coupling, but for the values that name the coupling", "program": "dft", "known_error": "In our tests on nine compounds of Fe, Co, Ni, Ru or Pt without moments, whose gaps are under 3 eV, G₀W₀ from r²SCAN missed the measured gap by 0.25 eV on average, and was usually too wide."}, "notes": ["For the gap with spin–orbit coupling, each band edge is moved as the coupling moves it in r²SCAN.", "Excitons absorb light below this gap: by some tens of meV in a covalent semiconductor, by up to several tenths of an eV in an oxide, and by 1 to 4 eV where molecular ions or separate groups, such as NO₂⁻ or VO₄³⁻, hold them.", "The DFT code gives the quasiparticle levels, and our own scripts extrapolate them in plane waves and k-points and interpolate them onto a denser mesh of k-points.", "Coordinates of k are in the reciprocal axes of the conventional cell."], "structure": {"cell": {"a": 5.618, "b": 5.716, "c": 9.741, "beta": 124.95}, "sites": [["La", "4e", 0.2611, 0.0455, 0.7507], ["Sc", "2a", 0, 0, 0], ["Rh", "2d", 0.5, 0, 0.5], ["O", "4e", 0.1636, 0.0239, 0.2518], ["O", "4e", 0.255, 0.7062, 0.0472], ["O", "4e", 0.3422, 0.2083, 0.0461]], "relaxed_in": "r²SCAN", "starting_structure": "a guess, made by putting other elements into another crystal's structure, and relaxing or resizing it with learned potentials"}, "values": {"band_gap_eV": 3.57, "gap_type": "indirect", "valence_top_at": "zone-boundary point k = (0.5, 0.5, −0.5)", "conduction_bottom_at": "Γ", "least_direct_gap_eV": 3.64, "least_direct_gap_at": "Γ", "numerical_error_eV": 0.06, "quasiparticle_weight_at_valence_top": 0.75, "quasiparticle_weight_at_conduction_bottom": 0.77, "gap_between_the_same_states_in_r²SCAN_eV": 2.11, "gap_between_the_same_states_with_bare_exchange_eV": 12.9, "band_gap_with_spin_orbit_eV": 3.53, "least_direct_gap_with_spin_orbit_eV": 3.62}, "ground_state": {"method": "r²SCAN", "program": "dft", "energy_above_hull_meV_per_atom": 0, "band_gap_eV": 2.11, "magnetic_order": "none"}, "notes_on_the_results": {"notes": ["On 32 k-points, with the screening and the empty bands cut off at 100 eV, G₀W₀'s gap is an unconverged 3.45 eV. Extrapolating the mesh, from 8 and 32 points, changes that by 0.00 eV. Extrapolating the basis, by runs with harder PAW files and cutoffs of up to 260 eV on a coarser mesh, and by a remainder that is fitted to higher cutoffs in small cells, changes it by +0.13 eV. The numerical error is about ±0.06 eV, mostly from the basis."]}, "run_times": {"this_property": ["G₀W₀@r²SCAN quasiparticle energies with their ground state, 4 runs (20 atoms): from 21 s (2 k-points, 668 bands, 100 eV screening cutoff) to 74 s (2 k-points, 1,320 bands, 165 eV screening cutoff) on 4 vCPUs (Intel Xeon), summing to 3.5 min.", "G₀W₀@r²SCAN quasiparticle energies with their ground state, 2 runs (20 atoms): 42 s (2 k-points, 2,527 bands, 260 eV screening cutoff) and 2.1 min (32 k-points, 668 bands, 100 eV screening cutoff) on 16 vCPUs.", "r²SCAN single point with band energies (20 atoms, 36 k-points, bands at 9 k-points): 16 s on 4 vCPUs (Intel Xeon).", "r²SCAN+SOC single point with band energies (20 atoms, 36 k-points, with a search for the band edges over many further k-points): 19 s on 16 vCPUs (Intel Xeon).", "Together these used 65 vCPU-minutes."]}}